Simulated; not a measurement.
{"formula": "CaFeF6", "space_group": "P-1", "property": "refractive index and optical absorption", "method": {"name": "r²SCAN+U by independent particles, moved to HSE06's gap, without excitons, local fields, phonons or spin–orbit coupling", "program": "dft", "known_error": "We have no test on magnets, and in our tests on 54 other crystals with direct gaps over 1.2 eV, it missed the refractive index measured below the gap by 3% on average."}, "notes": ["The onsets share the error of HSE06's gap. In our tests on 44 magnetic insulators of 3d metals, HSE06 missed the measured gap, mostly an edge of absorption, by 0.7 eV on average, and was usually too wide.", "Coordinates of k are in the reciprocal axes of the conventional cell.", "The remaining notes are on the crystal's structure and ground state.", "In our tests on five chlorides and bromides, the gap in r²SCAN with a U was up to 1.5 eV too narrow. We have tested no fluoride, whose gap may be several eV too narrow.", "r²SCAN+U can choose the wrong magnetic order, or give one to a crystal that really has none.", "With a U, an order of the d orbitals can distort a crystal far more than it really does."], "caution": "Some of these results are doubtful; see the notes after them.", "structure": {"cell": {"a": 4.872, "b": 5.281, "c": 5.384, "alpha": 66.87, "beta": 67.22, "gamma": 63.71}, "sites": [["Ca", "1a", 0, 0, 0], ["Fe", "1h", 0.5, 0.5, 0.5], ["F", "2i", 0.1433, 0.7197, 0.7141], ["F", "2i", 0.2763, 0.5595, 0.2782], ["F", "2i", 0.4076, 0.1536, 0.7355]], "relaxed_in": "r²SCAN+U (U = 2.5 eV on Fe)", "starting_structure": "a calculated one from the Materials Project"}, "values": {"refractive_index_at_long_wavelengths": 1.64, "electronic_permittivity": 2.68, "refractive_index_at_589_nm": 1.72, "refractive_index_at_589_nm_by_polarisation": {"at 35° from b": 1.65, "at 49° from a": 1.73, "at 21° from c": 1.78}, "birefringence_at_long_wavelengths": 0.122, "birefringence_at_589_nm": 0.129, "abbe_number": null, "onset_of_direct_absorption_at_1_per_μm_eV": 2.29, "onset_above_band_gap_eV": 0.1, "onset_of_direct_absorption_at_10_per_μm_eV": 3.79, "direct_absorption_at_589_nm_per_μm": 0, "efficiency_of_an_ideal_solar_cell_0.5_μm_thick_by_direct_absorption_percent": 7.0}, "ground_state": {"method": "r²SCAN+U", "program": "dft", "energy_above_hull_meV_per_atom": 30, "magnetic_order": "ferromagnetic", "kind_of_order_is_decided_in_this_method": false}, "notes_on_the_results": {"notes": ["Every transition is moved up by 1.51 eV, which makes the least direct gap 2.29 eV, as in HSE06. The band gap in HSE06 is 2.19 eV, and without phonons nothing is absorbed between the two.", "The transition across r²SCAN+U's least direct gap, at a point near k = (0.39, 0.47, 0.28), is forbidden or nearly so: its Kane energy 2|p|²/m is under 0.01 eV. No transition at that point up to 3.0 eV higher has a mean Kane energy of 1 eV.", "The polarisations' onsets lie close together: their spread, from where one reaches 1 per μm to where all do, is 0.07 eV.", "Up to 9 eV, the mean ε₂, smoothed, has 6 peaks, of which the lowest in energy and the most prominent are 0.48 at 2.4 eV, 1.1 at 4.0 eV, 5.2 at 6.1 eV and 1.3 at 7.8 eV.", "The mean index doesn't rise from 656 nm to 486, where it is 1.69 and 1.57, so it has no Abbe number.", "Sunlight (AM1.5G) offers 10.8 mA/cm² above the band gap of 2.19 eV, of which a film 500 nm thick on a mirror, with no reflection at its front, absorbs 4.1 by direct transitions. With only the radiative loss of a perfect absorber with that gap, a film's efficiency would be 7.0%. That is as uncertain as the absorption near the edge.", "The shift exceeds the gap that it corrects, so the strength of the absorption near the edge is uncertain. Where that absorption is strong, the index is uncertain too, even at long wavelengths. In a magnet one shift for all transitions is crude, and those within an ion's own shell, which colour many such crystals, are missing.", "The remaining notes are on the crystal's structure and ground state.", "The crystal's relaxation began in space group R-3 with 8 atoms in the primitive cell, and didn't keep that symmetry.", "The crystal lies 30 meV per atom above another structure of this formula, one from our own calculations in space group C2/c.", "The magnetic order is undecided, since the lowest states are too close to rank with confidence."]}, "run_times": {"this_property": ["HSE06 single point with band energies (8 atoms, 72 k-points, bands at 7 k-points, spin-polarised): 31 s on 16 vCPUs (AMD EPYC).", "r²SCAN+U single point with independent-particle optics, 2 runs (8 atoms, 384 k-points, spin-polarised): 32 s (1 k-point for the optics, 21 empty bands) and 3.6 min (35 empty bands) on 16 vCPUs (AMD EPYC).", "Together these used 74 vCPU-minutes."]}}